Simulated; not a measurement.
{"formula": "TbWN3", "space_group": "P2_1/m", "property": "effective masses", "method": {"name": "r²SCAN without spin–orbit coupling or phonons, as the bare bands' conductivity masses, averaged over each edge's carriers at 300 K", "program": "Our DFT code and BoltzTraP2 26.3.1", "known_error": "We have no test with 4f electrons in the core, and in our tests against HSE06 with spin–orbit coupling, r²SCAN's mean masses were 8% off for the electrons of 12 semiconductors and 13% off for the holes of nine, which were mostly too light."}, "notes": ["A carrier's mass is the harmonic mean over directions.", "The distance to the next band is the least at one k-point, among the states within 0.1 eV of the edge.", "Spin–orbit coupling on its heavy atoms can change the masses markedly.", "Real 4f levels, which are left out, can lie within the gap, and then take the place of a band edge.", "Coordinates of k are in the reciprocal axes of the conventional cell.", "The remaining notes are on the crystal's structure and ground state.", "Tb is calculated as trivalent, with its 4f electrons held in the core, so their moment and levels are left out. Its PAW file is pslibrary's, regenerated with an added f projector that was set by agreement with VASP.", "The gap in r²SCAN is usually too narrow, but the 4f levels that are left out, above all Pr's and Tb's, can really lie inside a wide gap, and make the real one narrower still.", "The ground state's values with spin–orbit coupling are our DFT code's without it, plus the changes that VASP finds in r²SCAN, since our DFT code can't add it with our PAW files that hold 4f electrons in the core."], "caution": "The crystal's structure or ground state is in some doubt; see the notes after the results.", "structure": {"cell": {"a": 5.601, "b": 3.689, "c": 8.029, "beta": 109.98}, "sites": [["Tb", "2e", 0.2212, 0.25, 0.1821], ["W", "2e", 0.1578, 0.25, 0.6735], ["N", "2e", 0.0753, 0.25, 0.8782], ["N", "2e", 0.4961, 0.25, 0.7325], ["N", "2e", 0.9879, 0.25, 0.3903]], "relaxed_in": "r²SCAN", "starting_structure": "a calculated one from the Open Quantum Materials Database"}, "values": {"electron_mass_mₑ": 0.98, "electron_masses_by_direction_mₑ": {"along b": 0.82, "at 16° from [101]": 0.91, "at 5° from [10−1]": 1.4}, "electron_density_of_states_mass_mₑ": 0.94, "effective_density_of_conduction_states_at_300_K_per_cm3": 2.3e+19, "conduction_bottom_at": "Γ", "distance_to_the_next_conduction_band_eV": 0.84, "hole_mass_mₑ": 0.97, "hole_masses_by_direction_mₑ": {"at 9° from the normal to the ab plane": 0.49, "along b": 1.2, "at 9° from a": 4.9}, "hole_density_of_states_mass_mₑ": 2.9, "effective_density_of_valence_states_at_300_K_per_cm3": 1.2e+20, "valence_top_at": "near k = (0.42, 0.28, −0.48)", "distance_to_the_next_valence_band_eV": 0.22}, "ground_state": {"method": "r²SCAN", "program": "our DFT code", "energy_above_hull_meV_per_atom": 6, "magnetic_order_without_4f_moments": "none"}, "notes_on_the_results": {"notes": ["The remaining notes are on the crystal's structure and ground state.", "The crystal lies 6 meV per atom above another structure of this formula, one built by analogy with a form of YWN₃, in space group C2/c."]}, "run_times": {"this_property": ["Our DFT code, r²SCAN single point with band energies, 2 runs (10 atoms, 60 k-points): 12 s (bands at 1 k-point) and 24 s (bands at 98 k-points) on 4 vCPUs (Intel Xeon).", "Our DFT code, r²SCAN single point with band energies, 4 runs (10 atoms, 60 k-points): from 8 s (bands at 261 k-points) to 17 s (bands at 320 k-points) on 16 vCPUs (Intel Xeon), summing to 50 s.", "BoltzTraP2, band interpolation and Boltzmann transport (10 atoms, 3 bands, 611 irreducible k-points): 6 s on 4 vCPUs (AMD EPYC).", "Together these used 16 vCPU-minutes."]}}